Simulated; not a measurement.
{"formula": "SrCaCdBr6", "space_group": "P-31c", "property": "effective masses", "method": {"name": "r²SCAN+rVV10 without spin–orbit coupling or phonons, as the bare bands' conductivity masses, averaged over each edge's carriers at 300 K", "program": "The DFT code and BoltzTraP2 26.3.1", "known_error": "We have no test on bands as narrow as its holes', whose masses depend strongly on the functional, and whose real carriers often hop as small polarons, while in our tests the electrons' masses of 12 semiconductors were 8% off HSE06's."}, "notes": ["A carrier's mass is the harmonic mean over directions.", "The distance to the next band is the least at one k-point, among the states within 0.1 eV of the edge.", "The remaining notes are on the crystal's structure and ground state.", "The gap of a halide in r²SCAN+rVV10 is typically 25 to 35% too narrow, by our tests."], "structure": {"cell": {"a": 7.183, "c": 13.148}, "sites": [["Sr", "2b", 0, 0, 0], ["Ca", "2c", "1/3", "2/3", 0.25], ["Cd", "2d", "2/3", "1/3", 0.25], ["Br", "12i", 0.0108, 0.3589, 0.628]], "relaxed_in": "r²SCAN+rVV10", "starting_structure": "a calculated one from the Alexandria database"}, "values": {"electron_mass_mₑ": 0.5, "electron_masses_by_direction_mₑ": {"in the ab plane": 0.48, "along c": 0.55}, "electron_density_of_states_mass_mₑ": 0.47, "effective_density_of_conduction_states_at_300_K_per_cm3": 8.2e+18, "conduction_bottom_at": "Γ", "distance_to_the_next_conduction_band_eV": 0.36, "hole_mass_mₑ": 3.6, "hole_masses_by_direction_mₑ": {"in the ab plane": 16, "along c": 1.4}, "hole_density_of_states_mass_mₑ": 6.6, "effective_density_of_valence_states_at_300_K_per_cm3": 4.3e+20, "valence_top_at": "Γ", "distance_to_the_next_valence_band_eV": 0.0}, "ground_state": {"method": "r²SCAN+rVV10", "program": "dft", "energy_above_hull_meV_per_atom": 34, "magnetic_order": "none"}, "run_times": {"this_property": ["r²SCAN+rVV10 single point with band energies, 5 runs (18 atoms, 32 k-points): from 19 s (bands at 137 k-points) to 61 s (bands at 320 k-points) on 16 vCPUs (Intel Xeon), summing to 3.1 min.", "BoltzTraP2, band interpolation and Boltzmann transport (18 atoms, 13 bands, 272 irreducible k-points): 6 s on 4 vCPUs (Intel Xeon).", "Together these used 49 vCPU-minutes."]}}